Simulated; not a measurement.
{"formula": "Sc2TeSe2", "space_group": "Immm", "property": "point defect", "of": {"defect": "Se vacancy"}, "method": {"name": "HSE06 supercell at one k-point, with the atoms held where r²SCAN+rVV10 left them after a search in PBEsol, and corrected for its size", "program": "VASP 6.6.1, with our DFT code for the band gap and the permittivities, and pydefect 0.10.1 for the correction", "known_error": "Seven anion vacancies' levels were 0.5 eV from measured ones on average."}, "notes": ["Charges from +2 to 0 were calculated, in a supercell of 50 atoms whose images lie 11.4 Å apart. There, at one mean-value k-point, away from Γ, VASP relaxed six defect structures with PBEsol, and then, with r²SCAN+rVV10, the best at each charge that the defect held. A relaxation stops, often at its first step in the second functional, once it is predicted to gain under 4 meV more in the first or 8 meV in the second, and that gain is counted. One that runs out of steps may have up to 50 meV left. The size correction (after Kumagai and Oba) uses a static permittivity of 17 to 25 by axis.", "The remaining notes are on the crystal's structure and ground state.", "Without spin–orbit coupling, a narrow gap in r²SCAN+rVV10 of a compound of Sb, Te, Hg or Tl can be too wide as well as too narrow.", "With spin–orbit coupling a gap in r²SCAN+rVV10 is usually too narrow, so it needn't be nearer the real one than the gap without."], "caution": "Some of these results are doubtful; see the notes after them.", "values": {"host_band_gap_eV": 1.34, "stable_charges": [2, 0], "further_charges_may_be_stable": true, "transition_levels": [{"charges": "+2/0", "above_valence_band_eV": 1.17, "below_conduction_band_eV": 0.17}]}, "structure": {"cell": {"a": 3.96, "b": 5.354, "c": 12.522}, "sites": [["Sc", "4i", 0, 0, 0.1687], ["Te", "2b", 0, 0.5, 0.5], ["Se", "4j", 0.5, 0, 0.3142]], "relaxed_in": "r²SCAN+rVV10", "starting_structure": "a calculated one, made by putting other elements into a structure from the Materials Project or the Crystallography Open Database and relaxing it with the learned potential PET-OMat"}, "ground_state": {"method": "r²SCAN+rVV10", "program": "our DFT code", "energy_above_hull_meV_per_atom": 33, "magnetic_order": "none"}, "notes_on_the_results": {"notes": ["VASP then ran HSE06 on two of the defect's structures and on the perfect cell, with the atoms held. Those are the states that were stable in r²SCAN or might become so, and the hybrid hasn't tested any other charge. The valence-band top is the perfect cell's highest level, moved by r²SCAN's step from its k-point to the true top, and the gap of 1.3 eV is HSE06's by our DFT code. These values leave out spin–orbit coupling, which narrows the ground state's gap by 0.15 eV.", "As the Fermi level rises through the gap, the defect's charge goes from +2 to 0. (+2/0) lies 1.17 eV above the valence-band top and 0.17 eV below the conduction-band bottom. It takes more than one electron at once (negative U), and there the charge +1 lies 0.10 eV higher by a hydrogen-like estimate. No negative state was found to be stable in the gap.", "Counting from the valence-band top, the study from r²SCAN+rVV10's energies, in the same gap, has (+2/0) at 0.99 eV. Not all of that study's levels are settled.", "At a charge of +2, its 4 nearest Sc (at first 2.69 Å away) move about 0.3 Å outwards. At a charge of 0, its 4 nearest Sc (at first 2.69 Å away) move about 0.05 Å outwards.", "No run was made at a negative charge, since the search stops where PBEsol shows no level of the defect's own for more electrons, so such a state isn't ruled out."]}, "run_times": {"this_property": ["Our DFT code, r²SCAN single point, 2 runs (5 atoms): 7 s (72 k-points) and 12 s (320 k-points) on 4 vCPUs (AMD EPYC).", "Our DFT code, r²SCAN single point with band energies, 2 runs (5 atoms, 72 k-points): 8 s (bands at 28 k-points) and 10 s (bands at 78 k-points) on 4 vCPUs (AMD EPYC).", "Our DFT code, HSE06 single point with band energies (5 atoms, 135 k-points, bands at 6 k-points): 76 s on 16 vCPUs (AMD EPYC).", "Our DFT code, r²SCAN single point with band energies (5 atoms, 144 k-points, bands at 4 k-points): 7 s on 4 vCPUs (AMD EPYC).", "Our DFT code, r²SCAN DFPT Γ-point phonons, permittivity and Born charges with their ground state (5 atoms, 135 k-points, further k-points of its own for the field's response): 27 s on 16 vCPUs (AMD EPYC).", "pydefect, finite-size charge corrections, 5 runs: 2 s each on 4 vCPUs, summing to 10 s.", "Its runs, timed or not, include those on the perfect crystal, and the semilocal search for the defect's structures."]}}